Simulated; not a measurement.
{"formula": "Li2SrPbO4", "space_group": "I-42m", "property": "effective masses", "method": {"name": "r²SCAN without spin–orbit coupling or phonons, as the bare bands' conductivity masses, averaged over each edge's carriers at 300 K", "program": "The DFT code and BoltzTraP2 26.3.1", "known_error": "In our tests against HSE06 with spin–orbit coupling, r²SCAN's mean masses were 8% off for the electrons of 12 semiconductors and 13% off for the holes of nine, which were mostly too light."}, "notes": ["A carrier's mass is the harmonic mean over directions.", "The distance to the next band is the least at one k-point, among the states within 0.1 eV of the edge.", "The remaining notes are on the crystal's structure and ground state.", "The gap in r²SCAN is typically 20 to 30% too narrow, by our tests."], "structure": {"cell": {"a": 5.496, "c": 6.965}, "sites": [["Li", "4d", 0, 0.5, 0.25], ["Sr", "2a", 0, 0, 0], ["Pb", "2b", 0, 0, 0.5], ["O", "8i", 0.218, 0.218, 0.3274]], "relaxed_in": "r²SCAN", "starting_structure": "a calculated one, made by putting other elements into a structure from the Materials Project or the Crystallography Open Database and relaxing it with the learned potential PET-OMat"}, "values": {"electron_mass_mₑ": 0.59, "electron_masses_by_direction_mₑ": {"in the ab plane": 0.69, "along c": 0.45}, "electron_density_of_states_mass_mₑ": 0.58, "effective_density_of_conduction_states_at_300_K_per_cm3": 1.1e+19, "conduction_bottom_at": "Γ", "distance_to_the_next_conduction_band_eV": 4.11, "hole_mass_mₑ": 2.8, "hole_masses_by_direction_mₑ": {"in the ab plane": 2.3, "along c": 5.9}, "hole_density_of_states_mass_mₑ": 5.3, "effective_density_of_valence_states_at_300_K_per_cm3": 3e+20, "valence_top_at": "Γ", "distance_to_the_next_valence_band_eV": 0.0}, "ground_state": {"method": "r²SCAN", "program": "dft", "energy_above_hull_meV_per_atom": 27, "magnetic_order": "none"}, "notes_on_the_results": {"notes": ["Two bands meet at the valence top, to within 5 meV."]}, "run_times": {"this_property": ["r²SCAN single point with band energies, 4 runs (8 atoms, 5×5×5 k-mesh): from 9 s (bands at 135 k-points) to 27 s (bands at 254 k-points) on 4 vCPUs (Intel Xeon), summing to 58 s.", "r²SCAN single point with band energies, 2 runs (8 atoms, 5×5×5 k-mesh, bands at 320 k-points): 5 to 7 s each on 16 vCPUs.", "BoltzTraP2, band interpolation and Boltzmann transport (8 atoms, 5 bands, 440 irreducible k-points): 19 s on 4 vCPUs (AMD EPYC).", "Together these used 8.3 vCPU-minutes."]}}